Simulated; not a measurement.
{"formula": "Lu3Mn3Ga2Si", "space_group": "P-62m", "property": "optical response and colour of a metal", "method": {"name": "r²SCAN", "program": "dft", "known_error": "In our tests on 21 metals, its reflectance near 633 nm missed the measured one by 4 percentage points in the median, but by 19 to 28 in copper, TiN and AuAl₂, and in an earlier test by 38 in VN."}, "notes": ["The spectrum is that of independent particles, without local fields or spin–orbit coupling. The free electrons' damping isn't calculated, but taken as 0.1 eV. The transitions between bands are smeared by 0.1 eV, and their lifetimes, which would smooth peaks and dips, are left out.", "A reflectance is a flat surface's at normal incidence, and the colour is that of its mirror reflection in daylight. They and ε are means over polarisations. The film is free-standing and has that mean ε, and the sunlight is AM1.5G. The sphere is far smaller than the wavelength, and a value for a range is a mean over photon energy.", "These are the figures of the magnetic order that is given, and can change much with that order. The plasma energy and colour can be far off if the moments are false. Its magnetic order, with its orbitals, has less symmetry than the structure, and so adds to any difference between polarisations. Domains, or warmth, would average that part out.", "The lowest plasmon is taken as the first energy at which ε₁ rises through zero with an ε₂ under 2, or under 5 if that zero is sharp. The strongest peak of energy loss can lie far higher. Over 8 eV ε₁ often grazes zero, so the plasmon can be many eV wide, and another zero could have counted. Its energy hasn't been tested against measurement.", "The remaining notes are on the crystal's structure and ground state.", "r²SCAN can give a metal moments that are too large, or that the real one lacks, and can choose the wrong order.", "r²SCAN's large moments on Mn made several metals' volumes over 5% too large in our tests."], "caution": "The crystal's structure or ground state is in some doubt; see the notes after the results.", "structure": {"cell": {"a": 6.936, "c": 4.05}, "sites": [["Lu", "3f", 0.4168, 0, 0], ["Mn", "3g", 0.7682, 0, 0.5], ["Ga", "2d", "1/3", "2/3", 0.5], ["Si", "1a", 0, 0, 0]], "relaxed_in": "r²SCAN", "starting_structure": "a measured one from the Crystallography Open Database"}, "values": {"unscreened_plasma_energy_of_free_electrons_eV": 1.97, "polarisation_of_plasmon_and_onset": "along c", "lowest_plasmon_eV": 15.34, "interband_onset_eV": null, "reflectance_percent": {"450 nm": 45, "550 nm": 52, "633 nm": 55, "650 nm": 55}, "permittivity_at_633_nm": {"ε1": -0.76, "ε2": 21}, "interband_ε2": {"0.5 eV": 33, "0.75 eV": 32, "1 eV": 29, "1.25 eV": 29, "1.5 eV": 28, "2 eV": 20, "3 eV": 11, "5 eV": 7.7}, "plasmonic_quality_−ε1/ε2_at_633_nm": 0.04, "colour_CIELAB": {"L*": 77, "a*": 0, "b*": 7, "C*": 7}, "sunlight_absorbed_by_an_opaque_piece_percent": 46, "daylight_through_a_10_nm_film_percent": 26, "width_of_hyperbolic_range_eV": null, "absorption_of_a_small_sphere_in_water_um2_per_um3": {"400 to 700 nm": 18, "700 to 1350 nm": 4.6}, "mean_interband_ε2_from_800_to_2500_nm": 30}, "ground_state": {"method": "r²SCAN", "program": "dft", "energy_above_hull_meV_per_atom": 14, "magnetic_order": "antiferromagnetic"}, "notes_on_the_results": {"notes": ["The free electrons' plasma energy is 1.97 eV (0.9 across c and 3.1 along c). The plasmon is given for light polarised along c, where the crystal conducts best. That polarisation's ε₁ first rises through zero at 0.68 eV, but with an ε₂ of 31 that is too damped to count as a plasmon. The lowest zero that is sharp, or has little loss, is the plasmon at 15.34 eV.", "For light polarised along c, the ε₂ of the transitions between bands is already over 1 at 0.3 eV, the lowest energy that is looked at, so no onset is given. A clear window, in which it stays under 1 just above the plasmon, is looked for only where the plasmon lies under 5 eV.", "At 633 nm, by axis, ε is −1.8 + 23i across c and 1.4 + 17i along c. Depending on the polarisation, the reflectance runs from 50 to 60%, a contrast of 10 points.", "The absorption of a small sphere of it in water has no strong, clear peak between 0.5 and 5 eV, but rises to 53 μm² per μm³ by 5 eV. The sphere's plasmon needs ε₁ near −3.5 and a small ε₂.", "From 1.68 eV to 3.48 eV, ε₁ is negative for one polarisation and positive for another, and that is the widest of several such stretches. But to count as hyperbolic it has to be larger in size than ε₂ in both, and no such range is 0.05 eV wide. Within that stretch it comes nearest at 2.71 eV, where ε is −1.7 + 12i across c and 2.4 + 11i along c.", "The order of its spins splits polarisations that the structure makes alike, so its contrast between polarisations and any hyperbolic range may owe something to that order, and aren't given as values.", "The remaining notes are on the crystal's structure and ground state.", "A non-collinear magnetic order, of which none was calculated, is likely to be lower.", "In its magnetic order, a distortion strains the crystal by up to 0.4% and shifts atoms by up to 0.03 Å, which is averaged out in the structure that is given."]}, "run_times": {"this_property": ["r²SCAN single point with independent-particle optics (18 atoms, 252 k-points, 158 empty bands, spin-polarised): 4.7 h on 16 vCPUs (AMD EPYC)."]}}